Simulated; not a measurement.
{"material": "Fm-3m ScSb(100) on I4/mmm WSi₂(001)", "family": "joints between two conductors", "design": {"substrate": "WSi2", "film": "ScSb", "fit": 1}, "method": "One abrupt interface between two stoichiometric slabs in vacuum, at 0 K, with the film strained to the substrate. Indices are on the axes of each space group's standard setting. Each crystal was relaxed beforehand in r²SCAN+rVV10 in VASP. The learned potential PET-MAD ranked its faces and endings, and with D3 chose the arrangement, and but for magnetic metals and some other magnets set the film's thinning and inner displacements and each slab's far face, which DFT holds as they are. r²SCAN+rVV10 in our DFT code (PAW, 480 eV, dipole correction) relaxed up to 6 Å on each side of the interface, and the same atoms of each slab alone, for up to three pairs of endings. The values are those of the pair with the highest work of separation less the cost of its two cuts, which is the potential's less what the bare slabs gain in DFT.", "check_against_measurements": {"summary": "The works were compared with published values for 30 pairs. The 6 pairs of solid elements, whose values rest on estimated surface energies, were 0.27 J/m² off (root mean square), but the 24 of a metal on a carbide, nitride or boride, mostly measured as liquid drops and then raised by 28% (the median by which the solid metals' calculated surface energies exceed their liquids' measured surface tensions), were 1.3 J/m² too high on average, and their differences hardly beat predicting none (1.15 against 1.26 J/m²). The work functions of 41 faces, nearly all of elements, were 0.31 eV off, and 0.11 eV too low on average. Works between other compounds, and the distance, are unchecked. About a fifth of the library was added after this comparison: most of its magnets, ordered alloys and semimetals, every crystal of over 24 atoms, and those with Pr, Nd or a noble gas.", "properties": {"work of separation": {"bar": "missed, with an error in a change of 1.18 J/m², against a bar of 0.45 and 1.44 for predicting no change", "least_change_taken_as_resolved": "1.45 J/m²"}, "contact potential": {"bar": "missed, with an error in a change of 0.41 eV, against a bar of 0.30 and 0.82 for predicting no change", "least_change_taken_as_resolved": "0.45 eV"}}}, "warnings": ["Nothing tests how far the two crystals would react in time, or whether this interface could be grown. Other faces, endings or oxygen contents can give very different values."], "substrate": {"formula": "WSi2", "space_group": "I4/mmm", "lattice_lengths_A": [3.204, 3.204, 7.795], "face": "(001)", "cells_in_the_ending": 1, "outer_planes_before_relaxing": "Si, W at 1.3 Å, Si at 2.6 Å", "on_the_relaxed_bare_face": "each element's outermost atom lies at a depth of 0.0 Å for Si and 1.2 Å for W", "bare_work_function_eV": 4.64}, "film": {"formula": "ScSb", "space_group": "Fm-3m", "lattice_lengths_A": [5.872, 5.872, 5.872], "face": "(100)", "cells_in_the_ending": 1, "outer_planes_before_relaxing": "ScSb, ScSb at 2.9 Å", "on_the_relaxed_bare_face": "each element's outermost atom lies at a depth of 0.0 Å for Sb and 0.3 Å for Sc", "note": "The lattice lengths are the unstrained crystal's, and the bare levels the strained film's.", "bare_work_function_eV": 4.32}, "fit": "5 cells of ScSb(100) on 8 of WSi₂(001), with [031] along [110], in 82.1 Å² and 112 atoms; the film is strained by −2.4% and −2.4% in the plane and +1.0% along its normal", "values": {"work_of_separation_J_per_m2": 1.56, "shortest_distance_across_A": 2.52, "contact_potential_eV": -0.31}, "standard_errors": {}, "definitions": {"work_of_separation_J_per_m2": "The energy to part the interface into two relaxed slabs, with the film still strained.", "shortest_distance_across_A": "The shortest distance between an atom of the substrate and one of the film.", "contact_potential_eV": "The film's work function less the substrate's, on the bare faces that join."}, "search": ["the learned potential PET-MAD, with D3's dispersion, relaxed 32 placings, and has a work of separation of 1.52 J/m² for this one", "WSi₂ ends, before relaxing and in one cell of its face, in Si, W at 1.3 Å, Si at 2.6 Å", "ScSb ends, before relaxing and in one cell of its face, in ScSb, ScSb at 2.9 Å"], "other_endings": [], "bonding": "shortest distance across 2.52 Å (Sb–Si, the film's atom first); contacts within 1.17 times their covalent radii and 0.7 Å of both atoms' shortest: Sb–Si 6.1 per nm² at 2.52–2.75 Å, Sc–Si 11.0 per nm² at 2.75–2.98 Å", "structure": {"cell_A": [[6.407, 6.407, 0.0], [-6.407, 6.407, 0.0], [0.0, 0.0, 35.84]], "symbols": "Si W Si Si W Si Si W Si Si W Si Si W Si Si W Si Si W Si Si W Si Si W Si Si W Si Si W Si Si W Si Si W Si Si W Si Si W Si Si W Si Si W Si Si W Si Si W Si Si W Si Si W Si Si W Si Si W Si Si W Si Sc Sb Sc Sb Sc Sb Sc Sb Sc Sb Sc Sb Sc Sb Sc Sb Sc Sb Sc Sb Sc Sb Sc Sb Sc Sb Sc Sb Sc Sb Sc Sb Sc Sb Sc Sb Sc Sb Sc Sb", "substrate_atoms": 72, "positions_from_the_learned_potential_A": [[-1.6, 4.8, 7.02], [-3.2, 3.2, 8.3], [-1.6, 4.8, 9.55], [-3.2, 3.2, 10.86], [-1.6, 4.81, 12.15], [-3.2, 3.2, 13.43], [-1.6, 4.81, 14.74], [-3.18, 3.2, 15.96], [-1.59, 4.81, 17.33], [-1.6, 8.01, 7.02], [-3.2, 6.41, 8.3], [-1.6, 8.01, 9.55], [-3.2, 6.41, 10.86], [-1.6, 8.01, 12.15], [-3.21, 6.4, 13.44], [-1.63, 8.01, 14.74], [-3.21, 6.38, 15.98], [-1.7, 8.02, 17.28], [-4.8, 8.01, 7.02], [-6.4, 6.41, 8.3], [-4.8, 8.01, 9.55], [-6.41, 6.41, 10.86], [-4.81, 8.01, 12.15], [-6.4, 6.4, 13.44], [-4.8, 8.01, 14.75], [-6.37, 6.39, 16.02], [1.59, 1.6, 17.31], [1.61, 4.8, 7.02], [0.0, 3.2, 8.3], [1.61, 4.8, 9.55], [0.0, 3.2, 10.86], [1.6, 4.81, 12.15], [0.0, 3.21, 13.44], [1.61, 4.84, 14.74], [0.01, 3.23, 15.97], [1.61, 4.9, 17.27], [1.61, 8.01, 7.02], [0.0, 6.41, 8.3], [1.61, 8.01, 9.55], [0.0, 6.41, 10.86], [1.6, 8.01, 12.15], [-0.0, 6.41, 13.44], [1.61, 8.01, 14.75], [-0.02, 6.42, 15.98], [1.64, 8.0, 17.31], [-4.8, 4.8, 7.02], [0.0, 9.61, 8.3], [-4.8, 4.8, 9.55], [0.0, 9.61, 10.86], [1.6, 11.21, 12.15], [-0.0, 9.6, 13.44], [1.6, 11.18, 14.74], [-0.01, 9.57, 16.03], [1.6, 11.11, 17.27], [-1.6, 11.21, 7.02], [-3.2, 9.61, 8.3], [-1.6, 11.21, 9.55], [-3.2, 9.61, 10.86], [4.81, 4.81, 12.15], [3.2, 3.21, 13.44], [-1.59, 11.2, 14.75], [3.17, 3.22, 16.04], [4.8, 4.8, 17.29], [-1.6, 1.6, 7.02], [3.21, 6.41, 8.3], [-1.6, 1.6, 9.55], [3.2, 6.41, 10.86], [4.81, 8.01, 12.15], [3.21, 6.41, 13.44], [-1.57, 1.6, 14.73], [3.23, 6.44, 16.02], [-1.51, 1.6, 17.27], [-0.19, 2.19, 28.47], [-1.47, 4.75, 28.82], [-1.47, 4.74, 25.72], [-0.19, 2.18, 25.62], [-0.19, 2.15, 22.71], [-1.48, 4.75, 22.88], [-1.48, 4.75, 20.11], [-0.3, 2.24, 19.73], [-2.75, 7.31, 28.47], [2.37, 3.47, 28.82], [2.38, 3.46, 25.72], [-2.75, 7.31, 25.62], [-2.74, 7.34, 22.72], [2.36, 3.46, 22.65], [2.38, 3.35, 19.57], [-2.63, 7.28, 19.73], [-1.47, 11.16, 28.47], [3.65, 7.31, 28.82], [3.66, 7.31, 25.72], [-1.47, 11.15, 25.62], [-1.48, 11.16, 22.73], [3.64, 7.32, 22.67], [3.54, 7.32, 19.64], [-1.44, 11.15, 19.83], [2.37, 9.88, 28.47], [-5.32, 6.03, 28.82], [-5.31, 6.02, 25.72], [2.37, 9.87, 25.62], [2.34, 9.88, 22.71], [-5.31, 6.04, 22.64], [-5.28, 6.19, 19.56], [2.41, 10.0, 19.7], [1.09, 6.03, 28.47], [-0.19, 8.59, 28.82], [-0.19, 8.59, 25.72], [1.09, 6.03, 25.62], [1.12, 6.02, 22.72], [-0.18, 8.59, 22.63], [-0.05, 8.56, 19.52], [1.07, 5.91, 19.75]], "relaxed_positions_A": [[-1.6, 4.8, 7.02], [-3.2, 3.2, 8.3], [-1.6, 4.8, 9.55], [-3.2, 3.2, 10.86], [-1.6, 4.81, 12.15], [-3.19, 3.2, 13.45], [-1.6, 4.81, 14.77], [-3.17, 3.18, 16.01], [-1.59, 4.81, 17.35], [-1.6, 8.01, 7.02], [-3.2, 6.41, 8.3], [-1.6, 8.01, 9.55], [-3.2, 6.41, 10.86], [-1.6, 8.01, 12.15], [-3.21, 6.4, 13.45], [-1.65, 8.0, 14.75], [-3.22, 6.38, 16.01], [-1.73, 8.03, 17.28], [-4.8, 8.01, 7.02], [-6.4, 6.41, 8.3], [-4.8, 8.01, 9.55], [-6.41, 6.41, 10.86], [-4.81, 8.01, 12.15], [-6.4, 6.4, 13.44], [-4.81, 8.01, 14.76], [-6.36, 6.38, 16.04], [1.59, 1.6, 17.32], [1.61, 4.8, 7.02], [0.0, 3.2, 8.3], [1.61, 4.8, 9.55], [0.0, 3.2, 10.86], [1.6, 4.81, 12.15], [0.0, 3.21, 13.45], [1.6, 4.85, 14.75], [0.02, 3.23, 16.01], [1.62, 4.94, 17.28], [1.61, 8.01, 7.02], [0.0, 6.41, 8.3], [1.61, 8.01, 9.55], [0.0, 6.41, 10.86], [1.6, 8.01, 12.15], [-0.01, 6.41, 13.45], [1.61, 8.01, 14.76], [-0.02, 6.43, 16.01], [1.62, 8.01, 17.32], [-4.8, 4.8, 7.02], [0.0, 9.61, 8.3], [-4.8, 4.8, 9.55], [0.0, 9.61, 10.86], [1.6, 11.21, 12.15], [-0.0, 9.6, 13.44], [1.61, 11.16, 14.75], [-0.02, 9.56, 16.05], [1.59, 11.07, 17.28], [-1.6, 11.21, 7.02], [-3.2, 9.61, 8.3], [-1.6, 11.21, 9.55], [-3.2, 9.61, 10.86], [4.81, 4.81, 12.15], [3.2, 3.21, 13.44], [-1.6, 11.21, 14.75], [3.16, 3.22, 16.05], [4.8, 4.8, 17.28], [-1.6, 1.6, 7.02], [3.21, 6.41, 8.3], [-1.6, 1.6, 9.55], [3.2, 6.41, 10.86], [4.81, 8.01, 12.15], [3.21, 6.41, 13.44], [-1.55, 1.61, 14.75], [3.23, 6.45, 16.05], [-1.46, 1.58, 17.28], [-0.24, 2.21, 28.45], [-1.52, 4.77, 28.8], [-1.52, 4.76, 25.7], [-0.24, 2.2, 25.6], [-0.24, 2.18, 22.67], [-1.52, 4.77, 22.86], [-1.54, 4.79, 20.11], [-0.37, 2.28, 19.7], [-2.81, 7.33, 28.45], [2.32, 3.49, 28.8], [2.32, 3.48, 25.7], [-2.8, 7.33, 25.6], [-2.8, 7.36, 22.68], [2.32, 3.48, 22.65], [2.28, 3.38, 19.55], [-2.72, 7.29, 19.7], [-1.53, 11.18, 28.45], [3.6, 7.33, 28.8], [3.6, 7.33, 25.7], [-1.52, 11.17, 25.6], [-1.53, 11.18, 22.72], [3.59, 7.33, 22.66], [3.46, 7.36, 19.57], [-1.53, 11.18, 19.8], [2.32, 9.9, 28.45], [-5.37, 6.05, 28.8], [-5.37, 6.05, 25.7], [2.32, 9.89, 25.6], [2.29, 9.89, 22.67], [-5.37, 6.06, 22.65], [-5.36, 6.2, 19.54], [2.37, 10.01, 19.68], [1.04, 6.05, 28.45], [-0.24, 8.61, 28.8], [-0.24, 8.61, 25.7], [1.04, 6.05, 25.6], [1.07, 6.05, 22.68], [-0.23, 8.62, 22.65], [-0.13, 8.59, 19.53], [0.97, 5.96, 19.72]], "largest_force_eV_per_A": 0.04}, "run_times": ["structure search with the learned potential PET-MAD and D3 (112 atoms): 123 s on 16 vCPUs (AMD EPYC).", "r²SCAN+rVV10 relaxation of a slab in our DFT code, 3 runs (40 to 112 atoms): 22 to 186 s each on 16 vCPUs (AMD EPYC).", "r²SCAN+rVV10 single point of a slab in our DFT code, 3 runs (40 to 112 atoms): 18 to 151 s each on 16 vCPUs (AMD EPYC)."]}